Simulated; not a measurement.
{"formula": "ScInF4", "space_group": "C2/c", "property": "point defect", "of": {"defect": "interstitial F"}, "method": {"name": "HSE06 supercell at one k-point, with the atoms held where r²SCAN left them after a search in PBEsol, and corrected for its size", "program": "VASP 6.6.1, with our DFT code for the band gap and the permittivities, and pydefect 0.10.1 for the correction", "known_error": "This sort of defect wasn't checked systematically, but donors' levels deeper than 0.1 eV were 0.3 eV from measured ones on average, and anion vacancies' 0.5 eV; it binds localised holes less deeply than our study in r²SCAN, by up to 2 eV in the widest gaps."}, "notes": ["Charges from +1 to −1 were calculated, in a supercell of 60 atoms whose images lie 10.3 Å apart. There, at one mean-value k-point, away from Γ, VASP relaxed nine defect structures with PBEsol, and then, with r²SCAN, the best at each charge that the defect held. A relaxation stops, often at its first step in the second functional, once it is predicted to gain under 4 meV more in the first or 8 meV in the second, and that gain is counted. One that runs out of steps may have up to 50 meV left. The size correction (after Kumagai and Oba) uses a static permittivity of 13 to 39 by axis.", "Only its likeliest places were calculated, so a lower one may have been missed. Only the nearest neighbours are listed, so longer bonds may be left out.", "The remaining notes are on the crystal's structure and ground state.", "The gap of a halide in r²SCAN is typically 25 to 35% too narrow, by our tests."], "caution": "Some of these results are doubtful; see the notes after them.", "structure": {"cell": {"a": 13.426, "b": 5.235, "c": 5.733, "beta": 106.05}, "sites": [["Sc", "4c", 0.25, 0.25, 0], ["In", "4e", 0, 0.2521, 0.25], ["F", "8f", 0.1078, 0.1024, 0.9403], ["F", "8f", 0.2084, 0.4564, 0.6865]], "relaxed_in": "r²SCAN", "starting_structure": "a calculated one from the Alexandria database"}, "values": {"host_band_gap_eV": 3.67, "stable_charges": null, "transition_levels": [{"charges": "+1/-1", "above_valence_band_eV": null, "below_conduction_band_eV": null}]}, "ground_state": {"method": "r²SCAN", "program": "our DFT code", "energy_above_hull_meV_per_atom": 16, "magnetic_order": "none"}, "notes_on_the_results": {"notes": ["VASP then ran HSE06 on three of the defect's structures and on the perfect cell, with the atoms held. Those are the states that were stable in r²SCAN or might become so, and the hybrid hasn't tested any other charge. The valence-band top is the perfect cell's highest level, moved by r²SCAN's step from its k-point to the true top, and the gap of 3.7 eV is HSE06's by our DFT code.", "As the Fermi level rises through the gap, the defect's charge seems to go from +1 to −1. (+1/−1) isn't settled: at a charge of 0, the study in r²SCAN, with self-interaction taken out, traps its hole, and the hybrid binds it less than that study does, and by under 0.6 eV if at all, on a structure from that study. Whatever that state's energy, the charges +1 and −1 cross 1.12 eV above the valence-band top and 2.56 eV below the conduction-band bottom, so the acceptor level is at least that deep. The charge of +1 may not be stable at all, since the state at a charge of 0 may lie lower.", "Counting from the valence-band top, the study from r²SCAN's energies, in the same gap, has (+1/0) unsettled at 0.74 eV; (0/−1) at 1.19 eV. That study's energy at a charge of 0 isn't plain r²SCAN's, whose self-interaction tends to spread a carrier. The trapped hole's energy is taken from its orbital, as calculated in the same structure without that carrier.", "At a charge of −1, it has 2 Sc at 2.13 Å and 4 F at 2.32 to 2.54 Å, and one F atom has moved 1.0 Å away from it. At a charge of +1, it has 2 In at 2.01 to 2.33 Å, and one In atom has moved 1.7 Å away from it.", "With self-interaction taken out, the study in r²SCAN traps a hole 1.19 eV from the valence-band top, at a charge of 0. Methods can differ by half an eV or more on such a carrier, even on one structure.", "At a charge of +1 at least one starting structure didn't settle, or rearranged the whole cell, and is left out.", "These further numbers aren't settled. A state at a charge of 0 isn't counted, since a carrier is bound less than in r²SCAN with its self-interaction taken out. If it is counted, then by HSE06's own states, at +1, 0 and −1, the metastable (0/−1) lies 0.42 eV above the valence-band top.", "HSE06 often makes so wide a gap too narrow, by a few tenths of an eV or, in the widest, by over 2 eV, so levels may lie further from one edge or both than is given, and one just inside the true gap may be missed."]}, "run_times": {"this_property": ["Our DFT code, r²SCAN single point (12 atoms, 48 k-points): 6 s on 4 vCPUs (AMD EPYC).", "Our DFT code, HSE06 single point with band energies (12 atoms, 48 k-points, bands at 2 k-points): 67 s on 16 vCPUs (AMD EPYC).", "Our DFT code, r²SCAN single point with band energies (12 atoms, 100 k-points, bands at 4 k-points): 9 s on 4 vCPUs (AMD EPYC).", "Our DFT code, r²SCAN DFPT Γ-point phonons, permittivity and Born charges with their ground state (12 atoms, 75 k-points, further k-points of its own for the field's response): 51 s on 16 vCPUs (AMD EPYC).", "pydefect, finite-size charge corrections, 20 runs: 2 to 4 s each on 4 vCPUs, summing to 56 s.", "Its runs, timed or not, include those on the perfect crystal, and the semilocal search for the defect's structures."]}}